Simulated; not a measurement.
{"formula": "TmIn3", "space_group": "Pm-3m", "property": "a structure, formation energy and energy above competing phases from up to four learned potentials", "method": {"name": "a look by learned potentials, starting from the crystal as relaxed in r²SCAN", "program": "UPET 0.3.1; MACE 0.3.16; ASE 3.30", "run_in": "the learned potential PET-OMat", "as_run": ["Learned potentials relaxed the crystal again, with its symmetry kept, so the structure and all values here come from their relaxations and not from DFT's. They give no moments and no gap. This is PET-OMat's structure."], "in_general": "Up to four learned potentials, and not DFT, relax the crystal, its elements and its likeliest competing phases: PET-MAD 1.6 and PET-OMATPES, which learned r²SCAN, and PET-OMat and MACE-MPA-0, which learned PBE. The first that suits it gives the values. None has dispersion or tells magnetic orders apart. For nine in ten dense, nonmagnetic crystals, volume was within 1% of r²SCAN's, and energy above competing phases within 25 meV per atom. ASE relaxes each structure, and our own scripts compare their energies. A gas is taken as a solid, with a fixed correction to r²SCAN's gas in the potentials that learned that functional.", "caveats": ["PET-OMat learned PBE, so this tool's usual accuracy against r²SCAN doesn't hold here. In our tests its volumes were typically 2% larger than r²SCAN's, and its formation energies up to 0.3 eV per atom higher, though most of that cancelled in the energy above competing phases.", "Our PAW files hold the 4f electrons of Tm in the core, as those of a trivalent ion, so its 4f moments and levels are left out unless a method treats that shell by name."]}, "notes": ["potential | learned from | space group | volume (Å³ per atom) | formation energy (eV per atom) | height above the lowest mixture (meV per atom)", "PET-MAD is left out, since it didn't learn Tm soundly. PET-OMATPES is left out, since it learned Tm with 4f in the valence, where our DFT holds it in the core.", "PET-OMat learned PBE, so this tool's usual accuracy against r²SCAN doesn't hold here. In our tests its volumes were typically 2% larger than r²SCAN's, and its formation energies up to 0.3 eV per atom higher, though most of that cancelled in the energy above competing phases.", "Fixed settings of the potentials' relaxations of a crystal and its competing phases, unless a run says otherwise: BFGS moves the atoms and the cell together, in steps of up to 0.15 Å, until the forces are under 0.003 eV/Å or ten energies in a row lie within 0.04 meV per atom. It stops after 300 steps, or fewer in a cell of over 20 atoms, and has then settled only if its energy moved by under 2 meV per atom in the last fifth of those steps."], "values": {"volume_in_a_learned_potential_at_its_own_relaxed_structure_in_Å³_per_atom": 24.82, "formation_energy_in_a_learned_potential_at_its_own_relaxed_structures_in_eV_per_atom": -0.373, "energy_above_competing_phases_in_a_learned_potential_at_its_own_relaxed_structures_in_meV_per_atom": -62}, "structure": {"cell": {"a": 4.574}, "sites": [["Tm", "1a", 0, 0, 0], ["In", "3c", 0, 0.5, 0.5]], "relaxed_in": "r²SCAN", "starting_structure": "a measured one from the Crystallography Open Database"}, "notes_on_the_results": {"notes": ["Learned potentials relaxed the crystal again, with its symmetry kept, so the structure and all values here come from their relaxations and not from DFT's. They give no moments and no gap. This is PET-OMat's structure.", "Relaxed TmIn₃: space group Pm-3m, 4 atoms in the primitive cell, 24.82 Å³ per atom, 8.59 g/cm³", "{\"group\": \"Pm-3m\", \"cell\": {\"a\": 4.631}, \"sites\": [[\"Tm\", \"1a\", 0, 0, 0], [\"In\", \"3c\", 0, 0.5, 0.5]]}", "Neighbours: Tm has 12 In at 3.27 Å [cuboctahedron]. In has 4 Tm at 3.27 Å and 8 In at 3.27 Å [cuboctahedron].", "PET-OMat | PBE | Pm-3m | 24.82 | −0.373 | −62", "MACE-MPA-0 | PBE | Pm-3m | 24.68 | −0.375 | −67", "Each potential's energies are on its own scale. It relaxed the elements too, and the listed phases that were likeliest to compete: 3 compounds of other formulas. In PET-OMat the energy above these competing phases is −62 meV per atom, which is the height above the mixture.", "In each potential, the lowest mixture is 60% TmIn₂ (structure by analogy, space group Cmmm) and 40% TmIn₇ (from Alexandria, space group Fm-3m), by atoms.", "Relaxing the crystal took 3 steps in PET-OMat and 3 steps in MACE-MPA-0."]}, "run_times": {"this_calculation": ["The learned potentials MACE-MPA-0 and PET-OMat, relaxation in each, 7 runs: from 9 s (2 atoms) to 20 s (6 atoms) on 4 vCPUs, summing to 92 s.", "The learned potentials MACE-MPA-0, PET-MAD, PET-OMat and PET-OMATPES, relaxation in each (1 atom): 29 s on 4 vCPUs (AMD EPYC).", "Together these used 8.1 vCPU-minutes."]}}